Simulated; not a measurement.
{"formula": "La2PtAl6Si4", "space_group": "R-3m", "property": "surface energy and work function", "of": {"face": "(1 0 -1 1)", "termination": "La, with Al at 0.41 Å beneath it as cut"}, "method": {"name": "r²SCAN on a slab", "program": "dft", "known_error": "In our r²SCAN tests, work functions were 0.2 eV too low on average and up to 0.7 (37 faces of 16 crystals), and five elements' mean surface energies within 21% of measurement; compounds' are untested."}, "notes": ["The surface stress is rough: in our test on one face of a metal, it went from 0.8 to 1.9 N/m with the mesh and the thickness.", "The slab is bare and stoichiometric. A learned potential (PET-OMat) chose its cut and starting positions, from which r²SCAN relaxed it. A reconstruction may have been missed, and no other thickness was tried.", "The values leave out spin–orbit coupling."], "values": {"surface_energy_J_per_m2": 1.22, "work_function_eV": 3.55, "tensile_surface_stress_averaged_over_directions_N_per_m": 0.5, "outer_atoms_move_out_from_slab_middle_A": {"La": -0.21}}, "structure": {"cell": {"a": 4.195, "c": 53.086}, "sites": [["La", "6c", 0, 0, 0.4326], ["Pt", "3a", 0, 0, 0], ["Al", "6c", 0, 0, 0.0476], ["Al", "6c", 0, 0, 0.1842], ["Al", "6c", 0, 0, 0.3193], ["Si", "6c", 0, 0, 0.1365], ["Si", "6c", 0, 0, 0.2695]], "relaxed_in": "r²SCAN", "starting_structure": "a guess, made by putting other elements into another crystal's structure, and relaxing or resizing it with learned potentials", "slab": {"atoms": 39, "thickness_A": 10.9, "surface_cell": {"a": 4.19, "b": 17.86, "gamma": 96.7}}}, "ground_state": {"method": "r²SCAN", "program": "dft", "energy_above_hull_meV_per_atom": 5, "magnetic_order": "none"}, "notes_on_the_results": {"notes": ["The cut breaks 8.1 La–Si (3.07 to 3.13 Å), 5.4 Al–Si (2.51 to 2.57 Å), 5.4 La–Al (3.59 Å), 2.7 Al–Al (2.85 Å) and 2.7 Pt–Al (2.53 Å) bonds per nm², besides 4.0 Al–Al (3.01 to 3.06 Å) contacts, for the two new faces together.", "Another cut of this face gives 1.23 J/m²."]}, "run_times": {"this_property": ["The learned potential PET-OMat, first guess at the structure, which DFT may not use (13 atoms): 7 s on 4 vCPUs (Intel Xeon).", "The learned potential PET-OMat, screening and relaxations of candidate slabs, 5 runs: from 23 s (at most 112 atoms, 1 face) to 4.4 min (at most 112 atoms, 14 faces) on 16 vCPUs, summing to 13 min.", "r²SCAN relaxation in a fixed cell, 4 runs (cell with vacuum): from 8 s (13 atoms, 81 k-points, 4 steps) to 2.0 min (39 atoms, 27 k-points, 6 steps) on 16 vCPUs, summing to 3.6 min.", "r²SCAN single point (13 atoms, 169 k-points, cell with vacuum): 37 s on 4 vCPUs (Intel Xeon).", "r²SCAN single point, 6 runs: from 21 s (13 atoms, 741 k-points) to 2.1 min (39 atoms, 52 k-points, cell with vacuum) on 16 vCPUs, summing to 5.5 min.", "Together these used 6.0 vCPU-hours.", "These runs were for 4 cuts of its faces together."]}}